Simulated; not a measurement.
{"series": "Ions by the loss of X from Si(CF3)X, in the gas", "what_changes": "the ligand X", "about": "These values are gathered from the members' own records, and the series may have further members that aren't given here. A pair of members is compared in the methods that have both. The methods disagree on it if two put it in opposite orders, each by more than any stated margin, and it's otherwise too close to tell if one is within that margin. Signs are counted likewise. A percentage is null where the mean size is within the margin. Agreement between methods doesn't show that they're right.", "quantities": [{"quantity": "the threshold at 0 K of dissociative attachment, with the electron on what is lost, in eV", "methods_and_checks": ["A threshold is the least energy that an electron has to bring for the parts at rest, with no barrier or resonance calculated, and a negative one means that the step gives out energy. Single points in PySCF, in a triple-zeta basis with diffuse functions (quadruple zeta for CCSD(T)), on ωB97X-D3(BJ) structures, with a shared spin–orbit shift and, unless the value is vertical, zero-point energy. A member may never have been made. Each ion has the lowest form that any start reached. Other isomers weren't searched for, and may lie lower. Thresholds of attachment aren't checked against measurements."], "members": [{"member": "e⁻ + SiH(CF3) → Si(CF3) + H⁻ (X = H)", "ωB97M-V": 2.54, "PBE0-D3(BJ)": 2.52, "r²SCAN-D4": 2.44, "B2GP-PLYP-D3(BJ)": 2.66, "CCSD(T)": 2.55}, {"member": "e⁻ + SiMe(CF3) → Si(CF3) + CH3⁻ (X = Me)", "ωB97M-V": 3.31, "PBE0-D3(BJ)": 3.26, "r²SCAN-D4": 3.18, "B2GP-PLYP-D3(BJ)": 3.24, "CCSD(T)": 3.21}, {"member": "e⁻ + Si(CF3)2 → Si(CF3) + CF3⁻ (X = CF3, trifluoromethyl)", "ωB97M-V": 1.25, "PBE0-D3(BJ)": 1.27, "r²SCAN-D4": 1.23, "B2GP-PLYP-D3(BJ)": 1.21, "CCSD(T)": 1.21}, {"member": "e⁻ + Si(CF3)F → Si(CF3) + F⁻ (X = F)", "ωB97M-V": 2.99, "PBE0-D3(BJ)": 2.82, "r²SCAN-D4": 2.86, "B2GP-PLYP-D3(BJ)": 2.84, "CCSD(T)": 2.91}, {"member": "e⁻ + Si(CF3)Cl → Si(CF3) + Cl⁻ (X = Cl)", "ωB97M-V": 1.0, "PBE0-D3(BJ)": 0.92, "r²SCAN-D4": 0.9, "B2GP-PLYP-D3(BJ)": 0.91, "CCSD(T)": 0.92}], "agreement": {"margin": 0.05, "all methods": {"on_each_member's_sign": {"agree": 5, "disagree": 0}, "on_each_pair's_order": {"agree": 10, "disagree": 0}}, "PBE0-D3(BJ) against ωB97M-V": {"on_each_member's_sign": {"agree": 5, "disagree": 0}, "on_each_pair's_order": {"agree": 10, "disagree": 0}, "mean_difference": -0.06, "mean_absolute_difference_as_percent_of_the_mean_size": 3.1, "mean_absolute_difference_in_changes_between_members_as_percent_of_their_mean_size": 6.9}, "r²SCAN-D4 against ωB97M-V": {"on_each_member's_sign": {"agree": 5, "disagree": 0}, "on_each_pair's_order": {"agree": 10, "disagree": 0}, "mean_difference": -0.096, "mean_absolute_difference_as_percent_of_the_mean_size": 4.3, "mean_absolute_difference_in_changes_between_members_as_percent_of_their_mean_size": 3.9}, "B2GP-PLYP-D3(BJ) against ωB97M-V": {"on_each_member's_sign": {"agree": 5, "disagree": 0}, "on_each_pair's_order": {"agree": 10, "disagree": 0}, "mean_difference": -0.046, "mean_absolute_difference_as_percent_of_the_mean_size": 4.2, "mean_absolute_difference_in_changes_between_members_as_percent_of_their_mean_size": 9.3}, "CCSD(T) against ωB97M-V": {"on_each_member's_sign": {"agree": 5, "disagree": 0}, "on_each_pair's_order": {"agree": 10, "disagree": 0}, "mean_difference": -0.058, "mean_absolute_difference_as_percent_of_the_mean_size": 2.8, "mean_absolute_difference_in_changes_between_members_as_percent_of_their_mean_size": 4.1}}}, {"quantity": "the threshold at 0 K of dissociative ionisation, in eV", "methods_and_checks": ["A threshold is the least energy that an electron has to bring for the parts at rest, with no barrier or resonance calculated, and a negative one means that the step gives out energy. Single points in PySCF, in a triple-zeta basis with diffuse functions (quadruple zeta for CCSD(T)), on ωB97X-D3(BJ) structures, with a shared spin–orbit shift and, unless the value is vertical, zero-point energy. A member may never have been made. Each ion has the lowest form that any start reached. Other isomers weren't searched for, and may lie lower. The check that follows covers only the members that are marked as within it. On 16 measured thresholds of dissociative ionisation (of halomethanes, three hydrides and three carbonyls), ωB97M-V is off by a mean of 0.25 eV (2.1%), which passes the limit of 3% that was set beforehand, as do its trends."], "members": [{"member": "e⁻ + SiH(CF3) → Si(CF3)⁺ (rearranged) + H + 2 e⁻ (X = H)", "note": "Si(CF3)⁺ has 1 stretched or broken C–F bond (2.72 Å) and 1 new Si–F contact at a bonding distance (1.57 Å). So this value isn't comparable with an intact ion's.", "ωB97M-V": 9.68, "PBE0-D3(BJ)": 9.88, "r²SCAN-D4": 9.88, "B2GP-PLYP-D3(BJ)": 9.72, "CCSD(T)": 9.85}, {"member": "e⁻ + SiMe(CF3) → Si(CF3)⁺ (rearranged) + CH3 + 2 e⁻ (X = Me)", "note": "Si(CF3)⁺ has 1 stretched or broken C–F bond (2.72 Å) and 1 new Si–F contact at a bonding distance (1.57 Å). So this value isn't comparable with an intact ion's.", "ωB97M-V": 9.73, "PBE0-D3(BJ)": 9.97, "r²SCAN-D4": 9.81, "B2GP-PLYP-D3(BJ)": 9.74, "CCSD(T)": 9.84}, {"member": "e⁻ + Si(CF3)2 → Si(CF3)⁺ (rearranged) + CF3 + 2 e⁻ (X = CF3, trifluoromethyl)", "note": "Si(CF3)⁺ has 1 stretched or broken C–F bond (2.72 Å) and 1 new Si–F contact at a bonding distance (1.57 Å). So this value isn't comparable with an intact ion's.", "ωB97M-V": 9.46, "PBE0-D3(BJ)": 9.56, "r²SCAN-D4": 9.49, "B2GP-PLYP-D3(BJ)": 9.41, "CCSD(T)": 9.55}, {"member": "e⁻ + Si(CF3)F → Si(CF3)⁺ (rearranged) + F + 2 e⁻ (X = F)", "note": "Si(CF3)⁺ has 1 stretched or broken C–F bond (2.72 Å) and 1 new Si–F contact at a bonding distance (1.57 Å). So this value isn't comparable with an intact ion's.", "ωB97M-V": 12.7, "PBE0-D3(BJ)": 12.83, "r²SCAN-D4": 12.91, "B2GP-PLYP-D3(BJ)": 12.75, "CCSD(T)": 12.84}, {"member": "e⁻ + Si(CF3)Cl → Si(CF3)⁺ (rearranged) + Cl + 2 e⁻ (X = Cl)", "note": "Si(CF3)⁺ has 1 stretched or broken C–F bond (2.72 Å) and 1 new Si–F contact at a bonding distance (1.57 Å). So this value isn't comparable with an intact ion's.", "ωB97M-V": 10.95, "PBE0-D3(BJ)": 11.22, "r²SCAN-D4": 11.22, "B2GP-PLYP-D3(BJ)": 10.96, "CCSD(T)": 11.03}], "agreement": {"margin": 0.05, "all methods": {"on_each_member's_sign": {"agree": 5, "disagree": 0}, "on_each_pair's_order": {"agree": 9, "disagree": 1}}, "PBE0-D3(BJ) against ωB97M-V": {"on_each_member's_sign": {"agree": 5, "disagree": 0}, "on_each_pair's_order": {"agree": 9, "disagree": 0, "too_close_to_tell": 1}, "mean_difference": 0.188, "mean_absolute_difference_as_percent_of_the_mean_size": 1.8, "mean_absolute_difference_in_changes_between_members_as_percent_of_their_mean_size": 5.8}, "r²SCAN-D4 against ωB97M-V": {"on_each_member's_sign": {"agree": 5, "disagree": 0}, "on_each_pair's_order": {"agree": 9, "disagree": 0, "too_close_to_tell": 1}, "mean_difference": 0.158, "mean_absolute_difference_as_percent_of_the_mean_size": 1.5, "mean_absolute_difference_in_changes_between_members_as_percent_of_their_mean_size": 7.9}, "B2GP-PLYP-D3(BJ) against ωB97M-V": {"on_each_member's_sign": {"agree": 5, "disagree": 0}, "on_each_pair's_order": {"agree": 9, "disagree": 0, "too_close_to_tell": 1}, "mean_difference": 0.012, "mean_absolute_difference_as_percent_of_the_mean_size": 0.3, "mean_absolute_difference_in_changes_between_members_as_percent_of_their_mean_size": 3.0}, "CCSD(T) against ωB97M-V": {"on_each_member's_sign": {"agree": 5, "disagree": 0}, "on_each_pair's_order": {"agree": 9, "disagree": 0, "too_close_to_tell": 1}, "mean_difference": 0.118, "mean_absolute_difference_as_percent_of_the_mean_size": 1.1, "mean_absolute_difference_in_changes_between_members_as_percent_of_their_mean_size": 3.0}}}, {"quantity": "the threshold at 0 K of dissociative attachment, with the electron on what remains, in eV", "methods_and_checks": ["A threshold is the least energy that an electron has to bring for the parts at rest, with no barrier or resonance calculated, and a negative one means that the step gives out energy. Single points in PySCF, in a triple-zeta basis with diffuse functions (quadruple zeta for CCSD(T)), on ωB97X-D3(BJ) structures, with a shared spin–orbit shift and, unless the value is vertical, zero-point energy. A member may never have been made. Each ion has the lowest form that any start reached. Other isomers weren't searched for, and may lie lower. Thresholds of attachment aren't checked against measurements."], "members": [{"member": "e⁻ + SiH(CF3) → Si(CF3)⁻ + H (X = H)", "ωB97M-V": 1.54, "PBE0-D3(BJ)": 1.15, "r²SCAN-D4": 1.07, "B2GP-PLYP-D3(BJ)": 1.35, "CCSD(T)": 1.38}, {"member": "e⁻ + SiMe(CF3) → Si(CF3)⁻ + CH3 (X = Me)", "ωB97M-V": 1.6, "PBE0-D3(BJ)": 1.24, "r²SCAN-D4": 0.99, "B2GP-PLYP-D3(BJ)": 1.37, "CCSD(T)": 1.37}, {"member": "e⁻ + Si(CF3)2 → Si(CF3)⁻ + CF3 (X = CF3, trifluoromethyl)", "ωB97M-V": 1.33, "PBE0-D3(BJ)": 0.83, "r²SCAN-D4": 0.68, "B2GP-PLYP-D3(BJ)": 1.05, "CCSD(T)": 1.08}, {"member": "e⁻ + Si(CF3)F → Si(CF3)⁻ + F (X = F)", "ωB97M-V": 4.57, "PBE0-D3(BJ)": 4.1, "r²SCAN-D4": 4.1, "B2GP-PLYP-D3(BJ)": 4.38, "CCSD(T)": 4.36}, {"member": "e⁻ + Si(CF3)Cl → Si(CF3)⁻ + Cl (X = Cl)", "ωB97M-V": 2.82, "PBE0-D3(BJ)": 2.49, "r²SCAN-D4": 2.41, "B2GP-PLYP-D3(BJ)": 2.6, "CCSD(T)": 2.55}], "agreement": {"margin": 0.05, "all methods": {"on_each_member's_sign": {"agree": 5, "disagree": 0}, "on_each_pair's_order": {"agree": 9, "disagree": 1}}, "PBE0-D3(BJ) against ωB97M-V": {"on_each_member's_sign": {"agree": 5, "disagree": 0}, "on_each_pair's_order": {"agree": 10, "disagree": 0}, "mean_difference": -0.41, "mean_absolute_difference_as_percent_of_the_mean_size": 17.3, "mean_absolute_difference_in_changes_between_members_as_percent_of_their_mean_size": 5.8}, "r²SCAN-D4 against ωB97M-V": {"on_each_member's_sign": {"agree": 5, "disagree": 0}, "on_each_pair's_order": {"agree": 9, "disagree": 1}, "mean_difference": -0.522, "mean_absolute_difference_as_percent_of_the_mean_size": 22.0, "mean_absolute_difference_in_changes_between_members_as_percent_of_their_mean_size": 8.0}, "B2GP-PLYP-D3(BJ) against ωB97M-V": {"on_each_member's_sign": {"agree": 5, "disagree": 0}, "on_each_pair's_order": {"agree": 9, "disagree": 0, "too_close_to_tell": 1}, "mean_difference": -0.222, "mean_absolute_difference_as_percent_of_the_mean_size": 9.4, "mean_absolute_difference_in_changes_between_members_as_percent_of_their_mean_size": 2.8}, "CCSD(T) against ωB97M-V": {"on_each_member's_sign": {"agree": 5, "disagree": 0}, "on_each_pair's_order": {"agree": 9, "disagree": 0, "too_close_to_tell": 1}, "mean_difference": -0.224, "mean_absolute_difference_as_percent_of_the_mean_size": 9.4, "mean_absolute_difference_in_changes_between_members_as_percent_of_their_mean_size": 3.4}}}]}